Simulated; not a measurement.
{"what": "The passage of one Cr atom through monolayer 1H-MoTe₂ with one Mo vacancy.", "series": ["Metals through monolayer 1H-MoTe₂ with one Mo vacancy (the metal changes)", "Cr through openings in monolayer 1H-MoTe₂ (the opening changes)", "Cr through sheets with one metal vacancy (the sheet changes)"], "method": "Plane-wave PAW DFT in our DFT code, with a smooth cutoff about 480 eV, Gaussian smearing of 0.01 eV, a dipole correction and a search for lower electronic states at each minimum and top. Structures, and every value that names no other method, are from r²SCAN+rVV10 on Γ alone, at its own lattice constant. The values of HSE06+rVV10, rev-vdW-DF2, RPBE are single points at those structures, and not their own minima or saddles. HSE06's rVV10 has our DFT code's own fitted damping. RPBE has no dispersion. Each value under energies includes the change that r²SCAN+rVV10 gave on a Γ-centred 3×3 k-mesh. The periodic cell is neutral, with one guest, and the sheet free-standing, with no substrate, metal film or field. Energies are static, with no zero-point or thermal terms, and with collinear spin and no spin–orbit coupling.", "search": "The learned potential PET-MAD-S 1.6 proposed the structures: it dropped the atom on up to ten spots of each face (or of one, where they're alike) and put it at 16 random places in the sheet, all within 2.6 Å of the defect's middle, and relaxed 1 way through, of which 1 had its minima relaxed in DFT. The minima and tops given here were then relaxed in r²SCAN+rVV10, with every atom free and the cell fixed, the tops by a climbing elastic band. The atom was also dropped into the widest channel, and straight over the potential's best landing, in r²SCAN+rVV10 itself. The path is the lowest over all those hops, which may be joined through copies by symmetry. Hops that looked far lower than the highest weren't climbed. No path was tried on which the atom stays behind in place of one of the sheet's, so a lower route may exist.", "lab_check": "The barriers are unchecked, as we found no measured one for a metal's passage through a known opening. Against related measurements, mostly on supported sheets or bulk crystals, r²SCAN+rVV10 missed two of our marks. Taking a top under the free atom's energy plus 0.3 eV as passable, it gave 4 of 5 reported outcomes (3 of them inferred with DFT's help), but not the only one that was blocked, Au at bilayer silica. For K on graphene it gave a binding 46% (0.46 eV) stronger, and a height just over 7% lower, than those on graphite, against marks of 25% and 7%. It met our marks on 6 bond lengths in graphene's holes (1.2% off on average; 4 are EXAFS fits of N-doped carbon powders) and on adatoms' sites and magnetism (5 of 6 right, but not Co's site).", "known_errors": "The search can miss a lower path or minimum. A second one, with other random starts and twice the effort, moved 5 of 58 random cases' barriers by over 0.1 eV: one down by 0.4 eV (53%), and four up by 8 to 14%. Another learned potential led DFT to a barrier over 0.1 eV lower in 2 of 27 (by 4 to 5%), and to such a deeper minimum in 1 of 28 (by 7% of its binding). Cells about twice as large moved 10 barriers by 0.05 eV on average (1.5% of their mean, but 45% of the smallest), and their binding energies by up to 7%, though the cases that depend most on the k-mesh weren't among them. In 4 cases VASP, on the same structures, differed by up to 0.02 eV in the barrier (at most 8%) and up to 0.13 eV in the binding energy (29% of that one).", "definitions": "A minimum counts if the guest has pulled none of the sheet's atoms from its place and lies within 3.4 Å of the defect's axis, or else only where no other was found. A landing is the lowest such one that an atom dropped from that side relaxed into, which can lie within the sheet, or at which the proposed paths stopped at over 2.3 Å from the middle on that side, if the way from there has the same top. A barrier is the path's top over that landing, so it leaves out the energy to get away again afterwards. The binding energy is the free atom's and the empty sheet's, less that of the deepest minimum that counts, which needn't lie on the path. A height is over the sheet's middle plane, as that lies about the atom. The solid metal is antiferromagnetic bcc Cr.", "empty_sheet": {"cell": "Te42Mo20", "unstrained_lattice_constant_A": 3.54, "faces_are_alike": true, "widest_straight_channel_radius_to_the_nuclei_A": 2.06, "cell_moment_muB": {"r²SCAN+rVV10": 4.0, "HSE06+rVV10": 4.0, "rev-vdW-DF2": 4.0, "RPBE": 4.0}, "highest_filled_and_lowest_empty_level_from_the_upper_vacuum_eV": {"r²SCAN+rVV10": [-4.87, -4.43], "HSE06+rVV10": [-5.09, -4.28]}, "about": "This is the lowest form that was found from starts near the plain cut. One whose atoms have hopped to other sites could be lower.", "largest_move_as_the_opening_relaxed_A": 0.32}, "free_atom_moment_muB": {"r²SCAN+rVV10": 6.0, "HSE06+rVV10": 6.0, "rev-vdW-DF2": 6.0, "RPBE": 6.0}, "outcome": "A trap lies on the path, out of which the atom has to climb about 4.4 eV in r²SCAN+rVV10, more than the barrier from above. In r²SCAN+rVV10 the opening holds the atom 5.8 eV more tightly than the perfect sheet does, so getting away costs more than passing.", "energies": {"barrier_from_above_eV": {"r²SCAN+rVV10": 0.12, "HSE06+rVV10": 0.11, "rev-vdW-DF2": 0.11, "RPBE": 0.11}, "binding_energy_eV": {"r²SCAN+rVV10": 6.95, "HSE06+rVV10": 6.55, "rev-vdW-DF2": 7.44, "RPBE": 6.67}, "top_over_the_free_atom_eV": {"r²SCAN+rVV10": -2.48, "HSE06+rVV10": -2.38, "rev-vdW-DF2": -2.52, "RPBE": -1.98}, "top_over_the_deepest_minimum_eV": {"r²SCAN+rVV10": 4.47, "HSE06+rVV10": 4.17, "rev-vdW-DF2": 4.92, "RPBE": 4.69}, "deepest_minimum_over_the_solid_metal_eV": {"r²SCAN+rVV10": -3.2}, "top_over_the_solid_metal_eV": {"r²SCAN+rVV10": 1.27}, "deepest_minimum_over_an_adatom_on_the_perfect_sheet_eV": {"r²SCAN+rVV10": -5.83, "HSE06+rVV10": -5.44, "rev-vdW-DF2": -6.34, "RPBE": -6.02}, "top_over_an_adatom_on_the_perfect_sheet_eV": {"r²SCAN+rVV10": -1.35, "HSE06+rVV10": -1.27, "rev-vdW-DF2": -1.42, "RPBE": -1.33}}, "agreement": {"barrier_from_above": "The 4 functionals span 0.01 eV (8% of r²SCAN+rVV10's value), and agree on the sign.", "binding_energy": "The 4 functionals span 0.89 eV (13% of r²SCAN+rVV10's value), and agree on the sign.", "top_over_the_free_atom": "The 4 functionals span 0.54 eV (22% of r²SCAN+rVV10's value), and agree on the sign."}, "landing_from_above": {"height_A": 2.73, "nearest_neighbours_A": {"Te": [2.54, 2.54, 2.54]}, "guest_hirshfeld_moment_muB": 3.86, "guest_bader_charge_e": 0.8, "largest_move_of_a_sheet_atom_A": 0.54, "cell_moment_muB": {"r²SCAN+rVV10": 2.0, "HSE06+rVV10": 2.0, "rev-vdW-DF2": 2.0, "RPBE": 2.0}, "highest_filled_and_lowest_empty_level_from_the_upper_vacuum_eV": {"r²SCAN+rVV10": [-4.64, -4.18], "HSE06+rVV10": [-4.95, -4.15]}}, "deepest_minimum": {"height_A": -0.0, "nearest_neighbours_A": {"Te": [2.68, 2.68, 2.68, 2.68, 2.68, 2.68]}, "guest_hirshfeld_moment_muB": 2.42, "guest_bader_charge_e": 0.86, "largest_move_of_a_sheet_atom_A": 0.28, "cell_moment_muB": {"r²SCAN+rVV10": 0.0, "HSE06+rVV10": 0.0, "rev-vdW-DF2": 0.0, "RPBE": 0.0}, "highest_filled_and_lowest_empty_level_from_the_upper_vacuum_eV": {"r²SCAN+rVV10": [-5.03, -4.29], "HSE06+rVV10": [-5.29, -4.14]}}, "top_of_the_path": {"height_A": 2.14, "nearest_neighbours_A": {"Te": [2.54, 2.54, 2.54]}, "guest_hirshfeld_moment_muB": 3.87, "guest_bader_charge_e": 0.8, "largest_move_of_a_sheet_atom_A": 0.84, "cell_moment_muB": {"r²SCAN+rVV10": 2.0, "HSE06+rVV10": 2.0, "rev-vdW-DF2": 2.0, "RPBE": 2.0}, "highest_filled_and_lowest_empty_level_from_the_upper_vacuum_eV": {"r²SCAN+rVV10": [-4.76, -4.51], "HSE06+rVV10": [-5.06, -4.61]}, "energy_of_bending_the_sheet_alone_eV": 1.12}, "path": {"about": "From above to below, in r²SCAN+rVV10, without the finer mesh. Energies count from the landing from above, and the images' include the smearing's entropy.", "steps": [{"minimum_eV": 0.0, "height_A": 2.73, "nearest_neighbours_A": {"Te": [2.54, 2.54, 2.54]}}, {"hop": "climbed", "top_eV": 0.12, "images_height_A": [2.73, 2.14, 1.57, 1.06, 0.63, 0.31, 0.05, -0.01, -0.0], "images_eV": [0.0, 0.12, -0.22, -1.25, -2.46, -3.52, -4.25, -4.18, -4.29], "images_cell_moment_muB": [2.0, 2.0, 2.0, 0.0, 0.0, 0.0, 0.0, 0.0, 0.0], "its_dips_relaxed": [{"minimum_eV": -4.29, "height_A": -0.0, "nearest_neighbours_A": {"Te": [2.68, 2.68, 2.68, 2.68, 2.68, 2.68]}}]}, {"minimum_eV": -4.29, "height_A": -0.0, "nearest_neighbours_A": {"Te": [2.68, 2.68, 2.68, 2.68, 2.68, 2.68]}}, {"hop": "climbed", "top_eV": 0.12, "images_height_A": [-0.0, -0.09, -0.43, -0.8, -1.4, -2.14, -2.73], "images_eV": [-4.29, -4.14, -3.12, -1.92, -0.46, 0.12, 0.0], "images_cell_moment_muB": [0.0, 0.0, 0.0, 0.0, 2.0, 2.0, 2.0]}, {"minimum_eV": 0.0, "height_A": -2.73, "nearest_neighbours_A": {"Te": [2.54, 2.54, 2.54]}}], "crosses_this_far_from_the_axis_A": 0.0}, "structures": {"about": "Cartesian positions in Å, from r²SCAN+rVV10, of the guest and of 24 of the sheet's atoms about its way.", "cell": [[15.928, 3.065, 0.0], [-10.619, 12.261, 0.0], [0.0, 0.0, 18.0]], "empty": ["Te 1.80 -1.00 1.67", "Te 1.80 -1.00 -1.67", "Mo -1.86 3.22 0.00", "Te 0.00 1.91 1.51", "Te 0.00 1.90 -1.51", "Mo 3.71 -0.03 0.00", "Mo 1.85 3.23 0.00", "Te 3.54 2.03 1.79", "Te 3.54 2.03 -1.79", "Te -3.57 -4.09 1.83", "Te -3.57 -4.09 -1.83", "Te -5.37 -1.05 1.85", "Te -5.37 -1.05 -1.85", "Mo -1.83 -3.14 0.00", "Te 0.00 -4.06 1.80", "Te 0.00 -4.06 -1.80", "Mo -3.72 -0.03 0.00", "Te -1.80 -1.00 1.67", "Te -1.80 -1.00 -1.67", "Te -3.55 2.03 1.79", "Te -3.55 2.03 -1.79", "Mo 1.83 -3.14 0.00", "Te 3.58 -4.09 1.83", "Te 3.57 -4.09 -1.83"], "landing_from_above": ["Cr -0.02 -0.02 2.86", "Te 2.00 -1.16 1.83", "Te 1.75 -1.01 -1.60", "Mo -1.83 3.21 0.03", "Te -0.01 2.32 1.85", "Te -0.01 2.00 -1.59", "Mo 3.66 0.03 0.00", "Mo 1.85 3.15 0.00", "Te 3.56 2.06 1.80", "Te 3.52 2.04 -1.83", "Te -3.62 -4.17 1.84", "Te -3.56 -4.09 -1.83", "Te -5.43 -1.05 1.84", "Te -5.33 -1.04 -1.83", "Mo -1.86 -3.17 0.05", "Te 0.01 -4.10 1.80", "Te -0.01 -4.04 -1.77", "Mo -3.69 -0.03 0.05", "Te -2.09 -1.21 1.99", "Te -1.64 -0.94 -1.44", "Te -3.55 2.05 1.80", "Te -3.51 2.01 -1.76", "Mo 1.88 -3.19 0.02", "Te 3.63 -4.17 1.83", "Te 3.57 -4.10 -1.87"], "deepest_minimum": ["Cr 0.00 0.00 0.00", "Te 1.76 -1.01 1.75", "Te 1.76 -1.01 -1.75", "Mo -1.80 3.11 0.00", "Te 0.00 2.03 1.75", "Te 0.00 2.03 -1.75", "Mo 3.59 0.01 0.00", "Mo 1.80 3.11 0.00", "Te 3.54 2.05 1.80", "Te 3.54 2.05 -1.80", "Te -3.55 -4.09 1.81", "Te -3.55 -4.10 -1.81", "Te -5.32 -1.03 1.81", "Te -5.32 -1.03 -1.81", "Mo -1.79 -3.11 0.00", "Te 0.00 -4.09 1.80", "Te 0.00 -4.09 -1.80", "Mo -3.59 0.00 0.00", "Te -1.76 -1.01 1.75", "Te -1.76 -1.02 -1.75", "Te -3.54 2.04 1.80", "Te -3.54 2.04 -1.80", "Mo 1.79 -3.11 0.00", "Te 3.55 -4.09 1.81", "Te 3.55 -4.09 -1.81"], "top_of_the_path": ["Cr -0.15 -0.09 2.35", "Te 2.11 -1.17 1.89", "Te 1.77 -0.99 -1.60", "Mo -1.81 3.20 0.03", "Te 0.04 2.40 1.89", "Te 0.03 2.02 -1.61", "Mo 3.69 0.04 -0.02", "Mo 1.87 3.18 -0.02", "Te 3.57 2.07 1.78", "Te 3.53 2.05 -1.85", "Te -3.67 -4.24 1.85", "Te -3.55 -4.08 -1.80", "Te -5.52 -1.07 1.85", "Te -5.32 -1.04 -1.80", "Mo -1.90 -3.19 0.13", "Te 0.04 -4.09 1.83", "Te -0.02 -3.99 -1.73", "Mo -3.71 -0.05 0.12", "Te -2.35 -1.35 2.20", "Te -1.60 -0.92 -1.24", "Te -3.54 2.06 1.83", "Te -3.49 1.97 -1.73", "Mo 1.90 -3.17 0.03", "Te 3.64 -4.18 1.82", "Te 3.56 -4.09 -1.87"]}, "run_times": ["relaxation with r²SCAN+rVV10 in our DFT code (3 atoms): 9 s on 8 vCPUs (AMD EPYC).", "starting structures, relaxed by the learned potential PET-MAD-S 1.6 (62 atoms): 40 s on 4 vCPUs (AMD EPYC).", "r²SCAN+rVV10 relaxations in our DFT code, with searches for lower electronic states, 28 runs (62 to 63 atoms): 270 to 1,886 s each on 16 vCPUs (AMD EPYC, AMD EPYC 9755, Intel Xeon).", "a search for resting places and paths, by the learned potential PET-MAD-S 1.6 (63 atoms): 104 s on 8 vCPUs (Intel Xeon).", "r²SCAN+rVV10 climbing elastic band in our DFT code, with a search for lower electronic states at its top, 2 runs (63 atoms): 1,337 to 2,326 s each on 16 vCPUs (AMD EPYC, Intel Xeon).", "single points in our DFT code, with searches for lower electronic states, by r²SCAN+rVV10, rev-vdW-DF2, RPBE, 5 runs (1 to 63 atoms): 35 to 3,790 s each on 16 vCPUs (AMD EPYC, Intel Xeon).", "HSE06+rVV10 single point in our DFT code, started from r²SCAN+rVV10's, with searches for lower electronic states, 3 runs (63 atoms): 1,168 to 7,283 s each on 16 vCPUs (AMD EPYC, Intel Xeon).", "single points in our DFT code, with searches for lower electronic states, by r²SCAN+rVV10 (62 atoms): 944 s on 16 vCPUs (Intel Xeon).", "HSE06+rVV10 single point in our DFT code, started from r²SCAN+rVV10's, with searches for lower electronic states, 2 runs (1 to 62 atoms): 17 to 109 s each on one H200.", "r²SCAN+rVV10 relaxation of the solid metal in our DFT code (2 atoms): 10 s on 8 vCPUs (AMD EPYC)."]}